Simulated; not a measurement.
{"formula": "Hg3S2Cl2", "space_group": "I2_13", "property": "surface energy and band edges", "of": {"face": "(1 0 0)", "termination": "half a plane of Cl, with half a plane of Hg at 0.12 Å, half a plane of Cl at 0.23 Å and Hg at 1.88 Å beneath it as cut"}, "method": {"name": "r²SCAN+rVV10 on a slab, with HSE06 for the band edges that are marked so", "program": "dft", "known_error": "In our tests on ten faces, ionisation energies were on average 0.4 eV off in HSE06 and 0.8 in r²SCAN, and up to 1.1 and 1.7 too low (MgO), and seven faces' affinities 0.3 and 0.4 eV off on average, and up to 0.9 and 1.2; the surface energy is untested."}, "notes": ["The band edges are the crystal's own, and leave out the face's states in the gap.", "The cut isn't flat, but goes round some atoms.", "The slab is bare and stoichiometric. A learned potential (PET-OMat) chose its cut and starting positions, from which r²SCAN+rVV10 relaxed it, with its middle held. A reconstruction may have been missed.", "The values leave out spin–orbit coupling.", "The remaining notes are on the crystal's structure and ground state.", "The gap in r²SCAN+rVV10 is typically 20 to 30% too narrow, by our tests."], "caution": "Some of these results are doubtful; see the notes after them.", "values": {"surface_energy_J_per_m2": 0.41, "ionisation_energy_eV": 7.27, "electron_affinity_eV": 4.84, "ionisation_energy_hse06_eV": 7.69, "electron_affinity_hse06_eV": 4.54, "gap_at_face_eV": 1.82, "filled_surface_states_above_valence_top_eV": 0.61, "tensile_surface_stress_averaged_over_directions_N_per_m": -0.1, "outer_atoms_move_out_from_slab_middle_A": {"Cl": 0.38}}, "structure": {"cell": {"a": 8.941}, "sites": [["Hg", "12b", 0.3032, 0, 0.25], ["S", "8a", 0.2681, 0.2681, 0.2681], ["Cl", "8a", 0.0131, 0.0131, 0.0131]], "relaxed_in": "r²SCAN+rVV10", "starting_structure": "a measured one from the Crystallography Open Database", "slab": {"atoms": 70, "thickness_A": 22.4, "surface_cell": {"a": 8.94, "b": 8.94, "gamma": 90.0}}}, "ground_state": {"method": "r²SCAN+rVV10", "program": "dft", "energy_above_hull_meV_per_atom": 0, "magnetic_order": "none"}, "notes_on_the_results": {"notes": ["Relaxing moves Hg atoms by up to 1.5 Å, so the values are of a face that has rearranged, and may no longer end as it was cut.", "The cut breaks 5.0 Hg–Cl (2.87 Å) and 2.5 Hg–S (2.42 Å) bonds per nm², besides 10.0 Hg–Cl (3.35 Å) contacts, for the two new faces together.", "Another cut of this face gives 0.4 J/m², as the mean of its two sides.", "The remaining notes are on the crystal's structure and ground state.", "Only estimates put some other structures of this formula higher, so one may still be lower. They rest on stored DFT results in the DFT code's r²SCAN, shifted by a fit to the scale of the DFT code's r²SCAN+rVV10. Only the shift depends on structures that a learned potential relaxed."]}, "run_times": {"this_property": ["The learned potential PET-OMat, first guess at the structure, which DFT may not use (14 atoms): 12 s on 4 vCPUs (Intel Xeon).", "The learned potential PET-OMat, screening and relaxations of candidate slabs, 3 runs (at most 128 atoms): from 97 s (1 face) to 4.9 min (9 faces) on 16 vCPUs, summing to 8.3 min.", "r²SCAN+rVV10 single point, 17 runs: from 12 s (42 atoms, 4 k-points, cell with vacuum) to 7.3 min (84 atoms, 28 k-points, cell with vacuum) on 16 vCPUs, summing to 31 min.", "r²SCAN+rVV10 single point, 4 runs: from 11 s (14 atoms, 54 k-points) to 1.7 min (56 atoms, 6 k-points, cell with vacuum) on 4 vCPUs, summing to 3.7 min.", "r²SCAN+rVV10 relaxation in a fixed cell, 7 runs (cell with vacuum): from 32 s (70 atoms, 4 k-points, 6 steps) to 5.8 min (84 atoms, 6 k-points, 12 steps) on 16 vCPUs, summing to 16 min.", "r²SCAN+rVV10 single point with band energies, 4 runs (cell with vacuum): from 79 s (70 atoms, 9 k-points, bands at 20 k-points) to 4.6 min (84 atoms, 6 k-points, bands at 17 k-points) on 16 vCPUs, summing to 13 min.", "r²SCAN+rVV10 single point with band energies (14 atoms, 3×3×3 k-mesh, bands at 1 k-point): 9 s on 4 vCPUs (Intel Xeon).", "HSE06 single point with band energies (14 atoms, 3×3×3 k-mesh, bands at 2 k-points): 24 s on 16 vCPUs (Intel Xeon).", "HSE06 single point, 2 runs (42 atoms, 4 k-points, cell with vacuum): 93 s to 1.9 min each on 16 vCPUs (Intel Xeon).", "r²SCAN+rVV10 relaxation in a fixed cell (56 atoms, 4 k-points, cell with vacuum, 9 steps): 74 s on 16 vCPUs (AMD EPYC).", "Together these used 20 vCPU-hours.", "These runs were for 5 cuts of its faces together."]}}